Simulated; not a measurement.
{"formula": "Y4RhSe2", "space_group": "Cmcm", "property": "orbital make-up of the electronic states", "method": {"name": "r²SCAN+rVV10, with Löwdin's projections of the states", "program": "our DFT code", "known_error": "In our tests on 61 crystals, our DFT code and VASP agreed within 0.05 eV on a centre and 1 point on a share nine times in ten, but another choice of orbitals often changes a share by 10 to 60% of itself, and typically moves a centre by 0.1 eV, or by 0.3 for an early metal's d and 0.7 for a metal's p."}, "notes": ["Our DFT code projects the states on free atoms' orbitals, made orthogonal by Löwdin's method, and our own script averages over energy, so counts and shares are approximate."], "caution": "The crystal's structure or ground state is in some doubt; see the notes after the results.", "values": {"filled_shells": null, "shares_at_the_fermi_level_percent": null}, "structure": {"cell": {"a": 3.833, "b": 13.117, "c": 14.036}, "sites": [["Y", "4a", 0, 0, 0], ["Y", "4c", 0, 0.4522, 0.25], ["Y", "8f", 0, 0.2922, 0.63], ["Rh", "4c", 0, 0.1043, 0.25], ["Se", "8f", 0, 0.3584, 0.0642]], "relaxed_in": "r²SCAN+rVV10", "starting_structure": "a calculated one from the Alexandria database"}, "ground_state": {"method": "r²SCAN+rVV10", "program": "our DFT code", "energy_above_hull_meV_per_atom": 52, "magnetic_order": "ferromagnetic", "kind_of_order_is_decided_in_this_method": false}, "notes_on_the_results": {"notes": ["A run for this analysis departs from the ground state's: a moment differs by 0.28 μB. So one of the two isn't converged, or they are in different states. For that reason its figures, which follow, don't count as the crystal's values. Filled states per atom, of the shells that this analysis covers, with their centre, and in brackets their mean energies around the 10% and the 90% mark: Y 4d, 2.0 electrons at −2.37 eV (−7.24 to −0.28); Rh 4d, 8.4 electrons at −2.35 eV (−2.79 to −1.92); Se 4p, 4.6 electrons at −4.78 eV (−5.74 to −3.51). Energies are from the Fermi level, and states are counted down to −12 eV, or −17 for Y 4d and Se 4p. A shell may have gaps between its marks, and a little weight in a distant band can pull either one far out. The d shell of Y is wide enough to take in part of its neighbours' states, so its count can be too high.", "A run for this analysis departs from the ground state's: a moment differs by 0.28 μB. So one of the two isn't converged, or they are in different states. For that reason its figures, which follow, don't count as the crystal's values. States at the Fermi level, per eV and per atom of each element: Y 4d 0.683, Rh 4d 0.278 and Se 4p 0.072. So the states there are 74% Y 4d, 7% Rh 4d, 4% Se 4p and 15% in other orbitals. The d shell of Y is wide enough to take in part of its neighbours' states, so its share can be too high. All the states, of both spins, per eV and atom: 0.530 at the Fermi level. Below it they average 0.573 over 0.3 eV and 0.490 over 1.5 eV, and above it 0.636 and 0.613. Within 1.5 eV of the Fermi level, and averaged over about 0.1 eV, that density is highest (0.85) at −0.40 eV. It is lowest (0.15) at −1.30 eV.", "The remaining notes are on the crystal's structure and ground state.", "The magnetic order is undecided, since the lowest states are too close to rank with confidence. DFT often gives a metal weak moments that the real one lacks, so this one's may not be real."]}, "run_times": {"this_property": ["Our DFT code, r²SCAN+rVV10 single point with density of states, 2 runs (14 atoms, 1,620-point k-mesh for the density of states, spin-polarised): 4.5 min (300 k-points) and 9.7 min (900 k-points) on 16 vCPUs (AMD EPYC)."]}}